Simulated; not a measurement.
{"formula": "FeSi2", "space_group": "Cmce", "property": "point defect", "of": {"defect": "Ga on Si's site", "site": ["Si", "16g", 0.1282, 0.2265, 0.4506]}, "method": {"name": "HSE06 supercell at one k-point, with the atoms relaxed from where r²SCAN left them after a search in PBEsol, and corrected for its size, with r²SCAN's changes of energy in a larger supercell of 144 atoms", "program": "VASP 6.6.1, with our DFT code for the band gap and the permittivities, and pydefect 0.10.1 for the correction", "known_error": "Only two deep acceptors' levels were checked, which were 0.06 and 0.13 eV deeper than measured; those tests had no larger supercell and no relaxation in the hybrid."}, "notes": ["Only the nearest neighbours are listed, so longer bonds may be left out. An element's sites are numbered in the order in which the structure lists them.", "HSE06 may make the gap of a non-magnetic compound of Fe far too wide, as it does pyrite's by over 1 eV, so levels may lie nearer one edge or both than is given.", "The remaining notes are on the crystal's structure and ground state.", "In an intermetallic compound, boride, carbide or silicide of a transition metal, the gap in r²SCAN can be too wide as well as too narrow."], "caution": "Some of these results are doubtful; see the notes after them.", "values": {"host_band_gap_eV": 1.62}, "structure": {"cell": {"a": 9.815, "b": 7.704, "c": 7.755}, "sites": [["Fe", "8d", 0.2168, 0, 0], ["Fe", "8f", 0, 0.1932, 0.1878], ["Si", "16g", 0.1267, 0.0444, 0.727], ["Si", "16g", 0.1282, 0.2265, 0.4506]], "relaxed_in": "r²SCAN", "starting_structure": "a measured one from the Crystallography Open Database"}, "ground_state": {"method": "r²SCAN", "program": "our DFT code", "energy_above_hull_meV_per_atom": 0, "magnetic_order": "none"}, "notes_on_the_results": {"notes": ["Charges from +1 to −1 were calculated, in a supercell of 72 atoms whose images lie 9.8 Å apart. There, at one mean-value k-point, away from Γ, VASP relaxed 22 defect structures with PBEsol, and then, with r²SCAN, the best at each charge that the defect held. A relaxation stops, often at its first step in the second functional, once it is predicted to gain under 4 meV more in the first or 8 meV in the second, and that gain is counted. One that runs out of steps may have up to 50 meV left. The size correction (after Kumagai and Oba) uses a static permittivity of 38 to 40 by axis. Each of two sites of Si had its own search through the charges. The numbers here are for the site Si2, on which the defect costs least in r²SCAN, to within 0.05 eV, at a charge of 0.", "VASP then relaxed the perfect cell and three of the defect's structures in HSE06, on the same lattice. The perfect cell's atoms moved by up to 0.02 Å, which gained 0.04 eV, and the defect's structures were given the same moves beforehand. The valence-band top is the perfect cell's highest level, moved by r²SCAN's step from its k-point to the true top. The gap of 1.62 eV is HSE06's by our DFT code on r²SCAN's structure, plus the 0.02 eV by which relaxing widened it at the cell's k-point.", "With r²SCAN, VASP also relaxed the states that are stable or nearly so in a larger supercell, of 144 atoms whose images lie 12.5 Å apart, and corrected them likewise. That changed their energies by +0.02 eV at 0 and +0.01 eV at −1. HSE06 wasn't run in that cell, and its energies at those charges are given the same changes.", "As the Fermi level rises through the gap, the defect's charge seems to go from 0 to −1. (0/−1) isn't settled, and came out 0.62 eV above the valence-band top and 0.99 eV below the conduction-band bottom. No positive state was found to be stable in the gap.", "Counting from the valence-band top, the study from r²SCAN's energies, in HSE06's gap of 1.60 eV on r²SCAN's structure, has (0/−1) at 0.28 eV.", "At a charge of −1, it has 4 Fe at 2.38 to 2.48 Å and 5 Si at 2.48 to 2.60 Å, where Si had 4 Fe at 2.30 to 2.42 Å and 5 Si at 2.47 to 2.57 Å. At a charge of 0, with one unpaired electron, it has 4 Fe at 2.37 to 2.48 Å and 5 Si at 2.49 to 2.59 Å, where Si had 4 Fe at 2.30 to 2.42 Å and 5 Si at 2.47 to 2.57 Å.", "The defect's own relaxation in HSE06 gained 0.07 eV at +1, 0.02 eV at 0 and 0.00 eV at −1.", "The following capture's numbers are only for information, and aren't settled, since its level isn't. At a charge of 0 the defect can capture an electron from the conduction-band bottom, which frees 0.99 eV. The atoms then move, by 1.0 amu^½ Å in mass-weighted distance, and give 0.23 eV to phonons, so the emission peaks at 0.76 eV. Of that relaxation, 0.04 eV is the correction for the cell's size, mostly for the ions' polarisation beyond it. The motion and its forces are only those within the cell. By the forces that set off that motion, the phonons' mean energy is 47 meV, and so the Huang–Rhys factor is 4.9. That makes the band 0.25 eV wide at half its height in the cold, and 0.29 eV at 300 K. The two states' parabolas cross 0.64 eV up, which is the classical barrier to capture without light. Any error in HSE06's gap passes into these energies.", "At a charge of 0 the host's own atoms have taken moments in the hybrid, which the runs without spin lack. That can make it far too stable, so these levels and energies can't be trusted.", "The levels on the other site are only for information, and are from r²SCAN's energies in the first supercell, counted from HSE06's valence-band top. On Si1 it costs 0.02 eV more in mid-gap, and has (0/−1) at 0.29 eV."]}, "run_times": {"this_property": ["Our DFT code, r²SCAN single point (24 atoms, 36 k-points): 13 s on 4 vCPUs (AMD EPYC).", "Our DFT code, HSE06 single point with band energies (24 atoms, 64 k-points, bands at 4 k-points): 3.9 min on 16 vCPUs (AMD EPYC).", "Our DFT code, r²SCAN single point with band energies (24 atoms, 64 k-points, bands at 4 k-points): 18 s on 4 vCPUs (AMD EPYC).", "Our DFT code, r²SCAN DFPT Γ-point phonons, permittivity and Born charges with their ground state (24 atoms, 72 k-points, further k-points of its own for the field's response): 91 s on 16 vCPUs (AMD EPYC).", "pydefect, finite-size charge corrections, 41 runs: 2 to 4 s each on 4 vCPUs, summing to 1.7 min.", "Its runs, timed or not, include those on the perfect crystal, and the semilocal search for the defect's structures."]}}